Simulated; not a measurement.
{"formula": "YAg2Sn2", "space_group": "P4/nmm", "property": "Mössbauer parameters", "of": {"nucleus": "119Sn"}, "method": {"name": "r²SCAN", "program": "dft", "known_error": "In our tests its isomer shifts missed 27 measured ones by 0.12 mm/s on average, and its splittings were typically a quarter off, and too large for tin(II)."}, "notes": ["The parameters are for atoms at rest. Velocities are for the γ ray of 23.87 keV. The splitting has the sign of eQVzz, for the excited level's tabulated quadrupole moment Q of −132 mb (Stone, IAEA, INDC(NDS)-0833, 2021). A site's number counts its element's sites in the structure's order.", "The isomer shift is against CaSnO₃ or SnO₂, from the density at the nucleus by a straight line that is fitted to the measured shifts of 27 sites. How well it ranks similar crystals hasn't been tested.", "Spin–orbit coupling is left out, which can move the gradients at and beside Sn. In our tests it moved some heavy elements' by next to nothing, and Bi's in Bi₂Se₃ by over half.", "The remaining notes are on the crystal's structure and ground state.", "r²SCAN puts grey tin, the reference for Sn, about 0.1 eV per atom too far below white tin, the metal (against the real difference in Mehl et al., arXiv:2010.07168). So a metal's formation energy can be about 0.1 eV too high for each Sn atom, as our fit to measured intermetallics also finds, with a wide scatter. That changes its energy above the hull only where elemental Sn is a competing phase."], "structure": {"origin_choice": 2, "cell": {"a": 4.391, "c": 12.241}, "sites": [["Y", "2c", 0.25, 0.25, 0.2222], ["Ag", "2a", 0.75, 0.25, 0], ["Ag", "2c", 0.25, 0.25, 0.646], ["Sn", "2b", 0.75, 0.25, 0.5], ["Sn", "2c", 0.25, 0.25, 0.8602]], "relaxed_in": "r²SCAN", "starting_structure": "a guess, made by putting other elements into a known structure and scaling its cell"}, "values": {"sites": {"Sn1": {"isomer_shift_mm_per_s": 2.18, "quadrupole_splitting_mm_per_s": 0.89, "Vzz_1e21_V_per_m2": -10.7, "asymmetry": 0, "Vzz_axis": "along c"}, "Sn2": {"isomer_shift_mm_per_s": 1.63, "quadrupole_splitting_mm_per_s": -0.15, "Vzz_1e21_V_per_m2": 1.77, "asymmetry": 0, "Vzz_axis": "along c (towards a neighbouring Ag)"}}, "mean_isomer_shift_mm_per_s": 1.9}, "ground_state": {"method": "r²SCAN", "program": "dft", "energy_above_hull_meV_per_atom": 112, "magnetic_order": "none"}, "notes_on_the_results": {"notes": ["At Sn1, a coarser mesh of k-points changes the quadrupole splitting by 0.06 mm/s.", "At Sn2, a coarser mesh of k-points changes the quadrupole splitting by 0.01 mm/s.", "By Löwdin's projections, Sn1's valence shell holds 1.53 s and 2.92 p electrons, of which the p orbital along the axis of Vzz holds 1.18 electrons, and the two across it 0.87 each on average; Sn2's valence shell holds 1.43 s and 3.51 p electrons, of which the p orbital along the axis of Vzz holds 1.17 electrons, and the two across it 1.17 each on average. These counts move charge from anions to cations, so they compare only between sites with like neighbours, and to about 0.03 electron. In our tests such counts followed large changes of a gradient, but not always those of about 10%. In a few test crystals an s electron was worth about +3.6 mm/s of shift, and a p electron −0.4."]}, "run_times": {"this_property": ["r²SCAN single point with electric field gradients, 2 runs (10 atoms): 11 s (800 k-points) and 35 s (1,690 k-points) on 16 vCPUs (Intel Xeon).", "r²SCAN single point (10 atoms, 384 k-points): 49 s on 4 vCPUs (Intel Xeon).", "Together these used 16 vCPU-minutes."]}}